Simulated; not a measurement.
{"formula": "SrAg", "space_group": "Pnma", "property": "surface energy and work function", "of": {"face": "(1 0 0)", "termination": "Sr, with Ag at 1.22 Å beneath it as cut"}, "method": {"name": "r²SCAN on a slab", "program": "dft", "known_error": "In our r²SCAN tests, work functions were 0.2 eV too low on average and up to 0.7 (37 faces of 16 crystals), and five elements' mean surface energies within 21% of measurement; compounds' are untested."}, "notes": ["The surface stress is rough: in our test on one face of a metal, it went from 0.8 to 1.9 N/m with the mesh and the thickness.", "The cut breaks 19.8 Sr–Ag (3.33 to 3.37 Å) and 13.2 Sr–Sr (4.09 to 4.19 Å) bonds per nm², for the two new faces together.", "The slab is bare and stoichiometric. A learned potential (PET-OMat) chose its cut and starting positions, from which r²SCAN relaxed it. A reconstruction may have been missed, and no other thickness was tried."], "values": {"surface_energy_J_per_m2": 0.64, "work_function_eV": 2.34, "tensile_surface_stress_averaged_over_directions_N_per_m": 0.6, "outer_atoms_move_out_from_slab_middle_A": {"Sr": -0.14}}, "structure": {"cell": {"a": 16.676, "b": 4.767, "c": 6.362}, "sites": [["Sr", "4c", 0.0348, 0.25, 0.245], ["Sr", "4c", 0.285, 0.25, 0.0079], ["Ag", "4c", 0.1082, 0.25, 0.7569], ["Ag", "4c", 0.3577, 0.25, 0.4967]], "relaxed_in": "r²SCAN", "starting_structure": "a measured one from the Crystallography Open Database", "slab": {"atoms": 16, "thickness_A": 16.7, "surface_cell": {"a": 4.77, "b": 6.36, "gamma": 90.0}}}, "ground_state": {"method": "r²SCAN", "program": "dft", "energy_above_hull_meV_per_atom": 0, "magnetic_order": "none"}, "run_times": {"this_property": ["The learned potential PET-OMat, first guess at the structure, which DFT may not use (16 atoms): 8 s on 4 vCPUs (Intel Xeon).", "The learned potential PET-OMat, screening and relaxations of candidate slabs, 3 runs (at most 112 atoms): from 37 s (1 face) to 3.1 min (15 faces) on 16 vCPUs, summing to 4.4 min.", "r²SCAN relaxation in a fixed cell (32 atoms, 24 k-points, cell with vacuum, 4 steps): 4 s on one H100 GPU.", "r²SCAN single point, 3 runs: from 94 s (16 atoms, 528 k-points) to 4.6 min (32 atoms, 48 k-points, cell with vacuum) on 4 vCPUs, summing to 9.2 min.", "r²SCAN relaxation in a fixed cell, 3 runs (cell with vacuum, 4 steps): from 22 s (16 atoms, 48 k-points) to 62 s (32 atoms, 24 k-points) on 16 vCPUs (AMD EPYC), summing to 2.3 min.", "r²SCAN single point, 4 runs: from 17 s (16 atoms, 108 k-points, cell with vacuum) to 1.7 min (32 atoms, 48 k-points, cell with vacuum) on 16 vCPUs (AMD EPYC), summing to 3.2 min.", "Together these used 3.3 vCPU-hours and 4 s of an H100.", "These runs were for 4 cuts of its faces together."]}}